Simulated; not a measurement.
{"property": "core-level binding energies and their shifts (XPS)", "surface": "bare wurtzite ZnO(10-10)", "species": "What this step leaves on the surface.", "step": "Further dissociation, on bare wurtzite ZnO(10-10): first SiH₃(NiPr₂) dissociates at its bond to NiPr₂; and in this step the fragment gives H to the face", "equation": "SiH₃* → SiH₂* + H*", "notation": "A star marks what is bound to the surface. NiPr₂ is diisopropylamido.", "molecules": ["SiH₃(NiPr₂), (diisopropylamino)silane (DIPAS)"], "structure_from": "r²SCAN+rVV10 in our DFT code relaxed it, after a search with a learned potential. Nothing here shows that the step occurs, and the product may have lower forms.", "series": ["Core levels after a step on several surfaces: first SiH₃(NiPr₂) dissociates at its bond to NiPr₂; and in this step the fragment gives H to the face, changing the surface"], "slab": "The slab was cut from the bulk crystal, with 4 bilayers, of which the lowest 2 are held. Its back is bare and relaxed. Here its cell has 64 Zn, 64 O, Si, 17 H, 6 C and N in all, on 1.34 nm², which makes 0.75 of the added species per nm².", "definition": "A binding energy is the energy that takes one electron out of that atom's core shell, with the other electrons relaxed and the nuclei held, as in the main line of an X-ray photoelectron spectrum (XPS). It counts from the clean face's vacuum level, with the substrate's own lines held where they are on the clean face, as spectra are aligned in practice. A measured spectrum counts from the sample's Fermi level, and so lies several eV lower, so it's the distances between the lines here, the substrate's included, that compare with one. A shift is this line less the other, so that a positive one is a higher binding energy. Its initial-state part is the change in the depth of the shell's Kohn–Sham level without a hole, and its final-state part is the rest, which is negative where the hole is better screened. Satellites, multiplets and vibrations are left out.", "method": "Plane-wave PAW DFT in VASP 6.6.1, in r²SCAN, HSE06 and PBEsol, all on that one structure, with a cutoff of 450 eV, real-space projectors, Gaussian smearing of 0.05 eV, the Γ point, and the Coulomb kernel cut off across the vacuum. The PAW files are Zn, O, Si_GW, H, C and N_GW. Each energy is the difference of two self-consistent total energies, with and without the hole (ΔSCF). The hole is spherical and has no spin, and the rest of the core is frozen. The runs have no spin. The electron leaves the slab. Our own classical correction turns the thin slab, with a hole in every cell, into a thick solid with one hole. It treats the hole as a charge in a layered dielectric (after Komsa and Pasquarello, Phys. Rev. Lett. 110, 095505, 2013), whose permittivity is the slab's own answer to a field in r²SCAN. With a hole the bands' fillings are held, with few or no empty bands, so VASP's warnings of too few bands and of their order are expected. The energy is minimised until a step gains under 3 meV, or for at most 16 steps (twice, if those still gain over 30), in PBEsol from the ground state's orbitals, and then in each other functional from the last one's. That aims at the state which grows out of the ground state, though where the hole pulls an empty level down, electrons can drift into it. Charges are Bader's, from critic2, and count the hole's own. They're only a rough guide to a shift, since a hole makes its atom's basin swell, and the border between two atoms of one element moves easily. So a species' gain of Bader electrons overstates what the hole draws from the slab, most of all where its atom is bonded to the surface. A bond here is a distance within about 0.4 Å of the sum of two covalent radii. For H that is 0.3 Å, so a line's fragment may be named without an H that bridges to the surface.", "scale": "The calculation gives only differences, so each functional is made to match one measured line of each element, which no shift depends on: Si 2p3/2 at 107.1 eV in SiH4 gas (our estimate from the 107.3 eV that Ozaki et al., 2016 give for Si 2p, which we take for the doublet's centre); N 1s at 405.52 eV in NH3 gas (as given by Jana and Herbert, 2023); C 1s at 290.84 eV in CH4 gas (as given by Wang and Chong, 2025); Zn 2p3/2 at 1021.8 eV from the Fermi level in zinc (as given by the X-Ray Data Booklet), with HSE06 made to match r²SCAN on ZnMe2 gas instead; O 1s at 539.9 eV in H2O gas (as given by Ozaki et al., 2016). ", "known_errors": "Our lab check was on OH, water and small molecules on oxides, half of them on TiO₂. r²SCAN missed 14 measured shifts between two lines of one element in one sample by 0.30 eV on average, or 11% of their mean size (HSE06 by 0.31 eV and PBEsol by 0.29 eV), and by 1.1 at most, and had the right sign in 14 of the 14 of 0.2 eV or more. It missed 4 distances between lines of unlike elements by 0.34 eV on average, or 0.16% (HSE06 by 0.26 eV and PBEsol by 0.53 eV), and by 0.5 at most. That met our own marks. It had no case like this one, with such a species on this sort of substrate, so these values' errors may be larger. The scale of Zn is set in a metallic crystal, and carries over to other materials less well. On such scales r²SCAN's binding energies of gases were off from measurements by -0.1 to +0.1 eV for Sn, -1.2 to -0.3 eV for Ti, -1.1 to -0.3 eV for Cr, +0.3 to +0.4 eV for Fe and +0.2 to +0.9 eV for Co (at most 0.3%), and no other element was tested. A distance between such a line and another element's has that error too, and shifts between like compounds should be surer. On the molecules by which we chose the PAW files, r²SCAN's shifts differed on average from those of all-electron PySCF, whose whole core relaxes, by 0.18 eV for Si (7%; 6 molecules; 0.11 eV in the final-state part alone), 0.04 eV for N (1%; 8 molecules; 0.02 eV in the final-state part alone), 0.05 eV for C (1%; 10 molecules; 0.03 eV in the final-state part alone), 0.14 eV for Zn (6%; 3 molecules; 0.29 eV in the final-state part alone) and 0.03 eV for O (2%; 8 molecules; 0.05 eV in the final-state part alone). In tests on a few insulators and semiconductors, a line moved by 0.03 eV on average and 0.16 at most with the holes twice as far apart, at the same coverage (21 holes, in PBEsol); by 0.03 eV on average and 0.10 at most with a thicker slab (9 holes, in PBEsol); by 0.01 eV on average and 0.08 at most with a finer k-mesh (15 holes, in PBEsol); by 0.03 eV on average and 0.13 at most with a cutoff of 600 eV and exact projectors (9 holes, in r²SCAN). Between our thin slabs of one compound, the distance of the substrate's own lines from each other varies by up to about 0.4 eV (0.7 in SrTiO₃). No shift of a surface species from a free molecule was checked against measurements, and such a one also has the error of the face's vacuum level. The lines are for this coverage, and include the field of the species in the other cells. In three PBEsol tests outside metals, a quarter of the coverage moved a line by 0.14 to 0.37 eV, or 14 to 27% of the species' change to the vacuum level. A line also depends on its structure: bonds 0.02 Å shorter moved one molecule's Hf 4f by 0.22 eV.", "not_calculated": "The lines of 3 further sorts of atom in or beside the species.", "substrate": {"about": "Its own lines are of a hole on one atom near the clean slab's middle, which is only 5 Å under its outermost atoms, moved by their initial-state shifts to the mean of that element's atoms there.", "binding_energy_eV": {"Zn 2p3/2": {"r²SCAN": 1026.1, "HSE06": 1026.16, "PBEsol": 1026.03}, "O 1s": {"r²SCAN": 535.47, "HSE06": 535.37, "PBEsol": 535.62}}, "electronic_permittivity_in_the_slab's_middle_in_r²SCAN": 4.5, "change_of_the_vacuum_level_from_the_clean_face's_in_r²SCAN_eV": -0.34}, "lines": [{"line": "Si 2p3/2", "atom": "Si1", "which_is": "Si in SiH2, bonded to 2 H, and to 2 O of the surface", "atoms_like_it_with_itself": 1, "bond_lengths_ang": {"H": [1.48, 1.56], "surface O": [1.59, 1.67]}, "height_over_the_clean_face's_outermost_heavy_atom_ang": 1.6, "binding_energy_eV": {"r²SCAN": 106.52, "HSE06": 106.59, "PBEsol": 106.38}, "shifts": [{"from": "free SiH3(NiPr2)'s Si bonded to 3 H and N", "eV": {"r²SCAN": 0.1, "HSE06": 0.15, "PBEsol": 0.0}, "initial-state_part_in_r²SCAN_eV": 1.38, "final-state_part_in_r²SCAN_eV": -1.28}], "in_r²SCAN": {"bader_charge_without_and_with_the_hole_e": [2.92, 2.56], "species'_gain_of_bader_electrons_with_the_hole": 0.52, "correction_for_the_hole's_images_already_included_eV": 2.63}}, {"line": "N 1s", "atom": "N2", "which_is": "N in C6H14N, bonded to 2 C, and to 2 Zn of the surface", "atoms_like_it_with_itself": 1, "bond_lengths_ang": {"C": [1.49, 1.5], "surface Zn": [2.04, 2.11]}, "height_over_the_clean_face's_outermost_heavy_atom_ang": 1.7, "binding_energy_eV": {"r²SCAN": 402.57, "HSE06": 402.58, "PBEsol": 402.84}, "shifts": [{"from": "free SiH3(NiPr2)'s N bonded to 2 C and Si", "eV": {"r²SCAN": -1.06, "HSE06": -1.09, "PBEsol": -0.96}, "initial-state_part_in_r²SCAN_eV": 0.75, "final-state_part_in_r²SCAN_eV": -1.81}], "in_r²SCAN": {"bader_charge_without_and_with_the_hole_e": [-1.16, -1.16], "species'_gain_of_bader_electrons_with_the_hole": 0.38, "correction_for_the_hole's_images_already_included_eV": 2.72}}, {"line": "C 1s", "atom": "C3", "which_is": "C in C6H14N, bonded to H, N and 2 C", "atoms_like_it_with_itself": 2, "bond_lengths_ang": {"H": [1.09], "N": [1.49], "C": [1.53, 1.53]}, "height_over_the_clean_face's_outermost_heavy_atom_ang": 2.2, "binding_energy_eV": {"r²SCAN": 290.04, "HSE06": 290.07, "PBEsol": 290.13}, "shifts": [{"from": "free SiH3(NiPr2)'s C bonded to H, N and 2 C", "eV": {"r²SCAN": -1.32, "HSE06": -1.34, "PBEsol": -1.3}, "initial-state_part_in_r²SCAN_eV": -0.04, "final-state_part_in_r²SCAN_eV": -1.28}], "in_r²SCAN": {"bader_charge_without_and_with_the_hole_e": [0.35, -0.74], "species'_gain_of_bader_electrons_with_the_hole": 0.21, "range_of_the_like_atoms'_initial-state_shifts_from_this_one_eV": [0.0, 0.19], "correction_for_the_hole's_images_already_included_eV": 2.78}}, {"line": "C 1s", "atom": "C4", "which_is": "C in C6H14N, bonded to 3 H and C", "atoms_like_it_with_itself": 4, "bond_lengths_ang": {"H": [1.09, 1.09, 1.09], "C": [1.52]}, "height_over_the_clean_face's_outermost_heavy_atom_ang": 2.8, "binding_energy_eV": {"r²SCAN": 289.27, "HSE06": 289.27, "PBEsol": 289.28}, "shifts": [{"from": "free SiH3(NiPr2)'s C bonded to 3 H and C", "eV": {"r²SCAN": -1.03, "HSE06": -1.04, "PBEsol": -1.05}, "initial-state_part_in_r²SCAN_eV": 0.14, "final-state_part_in_r²SCAN_eV": -1.17}], "in_r²SCAN": {"bader_charge_without_and_with_the_hole_e": [-0.01, -1.12], "species'_gain_of_bader_electrons_with_the_hole": 0.19, "range_of_the_like_atoms'_initial-state_shifts_from_this_one_eV": [0.0, 0.28], "correction_for_the_hole's_images_already_included_eV": 2.83}}, {"line": "Zn 2p3/2", "atom": "Zn5", "which_is": "surface Zn bonded to 3 O, and to N of the species", "atoms_like_it_with_itself": 1, "bond_lengths_ang": {"O": [1.96, 2.02, 2.03], "species N": [2.04]}, "height_over_the_clean_face's_outermost_heavy_atom_ang": 0.1, "binding_energy_eV": {"r²SCAN": 1025.98, "HSE06": 1026.0, "PBEsol": 1025.94}, "shifts": [{"from": "the substrate's own line", "eV": {"r²SCAN": -0.12, "HSE06": -0.16, "PBEsol": -0.09}, "initial-state_part_in_r²SCAN_eV": -0.08, "final-state_part_in_r²SCAN_eV": -0.04}], "in_r²SCAN": {"bader_charge_without_and_with_the_hole_e": [1.24, 1.79], "correction_for_the_hole's_images_already_included_eV": 2.54}}, {"line": "Zn 2p3/2", "atom": "Zn6", "which_is": "surface Zn bonded to 3 O, and to N of the species", "atoms_like_it_with_itself": 1, "bond_lengths_ang": {"O": [1.98, 2.03, 2.17], "species N": [2.11]}, "height_over_the_clean_face's_outermost_heavy_atom_ang": 0.3, "binding_energy_eV": {"r²SCAN": 1026.92, "HSE06": 1027.0, "PBEsol": 1026.77}, "shifts": [{"from": "the substrate's own line", "eV": {"r²SCAN": 0.81, "HSE06": 0.84, "PBEsol": 0.74}, "initial-state_part_in_r²SCAN_eV": 0.74, "final-state_part_in_r²SCAN_eV": 0.07}], "in_r²SCAN": {"bader_charge_without_and_with_the_hole_e": [1.26, 1.77], "correction_for_the_hole's_images_already_included_eV": 2.56}}, {"line": "O 1s", "atom": "O7", "which_is": "surface O bonded to Zn, and to Si of the species", "atoms_like_it_with_itself": 1, "bond_lengths_ang": {"Zn": [1.93], "species Si": [1.59]}, "height_over_the_clean_face's_outermost_heavy_atom_ang": 1.3, "binding_energy_eV": {"r²SCAN": 535.38, "HSE06": 535.32, "PBEsol": 535.49}, "shifts": [{"from": "the substrate's own line", "eV": {"r²SCAN": -0.09, "HSE06": -0.06, "PBEsol": -0.13}, "initial-state_part_in_r²SCAN_eV": -0.9, "final-state_part_in_r²SCAN_eV": 0.81}], "in_r²SCAN": {"bader_charge_without_and_with_the_hole_e": [-1.49, -0.86], "correction_for_the_hole's_images_already_included_eV": 2.6}}, {"line": "Zn 2p3/2", "atom": "Zn8", "which_is": "surface Zn bonded to H and 3 O", "atoms_like_it_with_itself": 1, "bond_lengths_ang": {"H": [1.81], "O": [1.88, 1.93, 1.99]}, "height_over_the_clean_face's_outermost_heavy_atom_ang": -0.9, "binding_energy_eV": {"r²SCAN": 1026.64, "HSE06": 1026.72, "PBEsol": 1026.57}, "shifts": [{"from": "the substrate's own line", "eV": {"r²SCAN": 0.54, "HSE06": 0.56, "PBEsol": 0.54}, "initial-state_part_in_r²SCAN_eV": 0.75, "final-state_part_in_r²SCAN_eV": -0.21}], "in_r²SCAN": {"bader_charge_without_and_with_the_hole_e": [1.2, 1.76], "correction_for_the_hole's_images_already_included_eV": 2.42}}, {"line": "O 1s", "atom": "O9", "which_is": "surface O bonded to 2 Zn, and to Si of the species", "atoms_like_it_with_itself": 1, "bond_lengths_ang": {"Zn": [1.99, 2.03], "species Si": [1.67]}, "height_over_the_clean_face's_outermost_heavy_atom_ang": 0.5, "binding_energy_eV": {"r²SCAN": 536.38, "HSE06": 536.33, "PBEsol": 536.41}, "shifts": [{"from": "the substrate's own line", "eV": {"r²SCAN": 0.91, "HSE06": 0.96, "PBEsol": 0.79}, "initial-state_part_in_r²SCAN_eV": 0.42, "final-state_part_in_r²SCAN_eV": 0.49}], "in_r²SCAN": {"bader_charge_without_and_with_the_hole_e": [-1.48, -0.9], "correction_for_the_hole's_images_already_included_eV": 2.56}}], "agreement_of_the_functionals": {"shifts_whose_sign_they_agree_on": 6, "shifts_whose_sign_they_disagree_on": 0, "other_shifts_within_0.1_eV_of_zero_in_one_or_more": 3, "their_mean_span": "0.08 eV, or 13% of the shifts' mean size"}, "clean_face's_top_atoms'_binding_energies_in_r²SCAN_eV": ["O bonded to 3 Zn, 0.0 Å deep: 534.74", "Zn bonded to 3 O, 0.3 Å deep: 1026.92", "Zn bonded to 4 O, 0.8 Å deep: 1025.75", "O bonded to 4 Zn, 1.0 Å deep: 535.83"], "structure": {"about": "In Å, with z along the outward normal. The atoms with lines are numbered, and the rest of the species and the slab's nearest atoms follow.", "cell_ang": [[12.903, 0.0, 0.0], [0.0, 10.392, 0.0], [0.0, 0.0, 24.0]], "atoms": ["Si1 0.00 0.00 0.00", "N2 2.91 -3.38 0.14", "C3 2.46 -4.72 0.64", "C4 3.05 -1.11 1.22", "Zn5 4.18 -3.25 -1.44", "Zn6 1.38 -2.95 -1.25", "O7 -1.45 0.58 -0.30", "Zn8 9.15 -0.57 -2.49", "O9 0.56 -1.10 -1.12", "H 1.04 1.16 -0.11", "H 0.09 -0.55 1.36", "C 1.16 -4.60 1.44", "C 3.51 -5.52 1.41", "C 3.48 -2.56 1.25", "C 5.01 -2.64 1.28", "H 1.28 -4.00 2.34", "H 0.37 -4.14 0.83", "H 0.80 -5.59 1.73", "H 2.21 -5.32 -0.24", "H 4.40 -5.66 0.80", "H 3.11 -6.50 1.64", "H 3.79 -5.05 2.36", "H 3.12 -2.99 2.20", "H 5.43 -2.05 0.45", "H 5.37 -3.66 1.21", "H 5.41 -2.21 2.20", "H 1.98 -1.03 1.41", "H 3.56 -0.55 2.00", "H 3.30 -0.66 0.26", "H 10.71 -1.33 -1.96", "Zn 1.12 2.08 -1.75", "O 7.64 -1.26 -1.59", "O 9.27 1.35 -2.50", "Zn -1.96 2.01 -1.51", "O 4.36 -1.31 -1.65", "O 2.59 -3.73 -2.61", "O 9.20 -1.23 -4.37", "Zn -0.62 -0.55 -2.62", "O 5.86 -3.80 -2.44", "O 1.14 3.92 -1.67", "O -0.35 -3.70 -2.33", "Zn 2.68 4.69 -2.50", "O 4.30 4.04 -1.66", "O -0.42 1.35 -2.70", "Zn 3.01 -0.55 -2.62", "Zn -2.06 -3.00 -2.06", "O 2.75 1.35 -2.56", "Zn 7.53 -3.09 -1.91", "Zn 5.99 -0.65 -2.38", "Zn 7.63 2.17 -1.95", "Zn 7.57 -0.59 -5.27", "Zn 5.96 4.63 -2.41", "Zn 9.25 2.03 -4.40"]}, "run_times": ["the ground state of a slab in VASP, in PBEsol and then r²SCAN and then HSE06, with its answer to a field (153 atoms): 2,655 s on 16 vCPUs (Intel Xeon).", "a core hole of a slab in VASP, in PBEsol and then r²SCAN and then HSE06, 9 runs (153 atoms): 2,221 to 5,220 s each on 16 vCPUs (AMD EPYC, Intel Xeon)."]}